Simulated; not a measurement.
{"formula": "LaMg2Ir2", "space_group": "I4/mmm", "property": "orbital make-up of the electronic states", "method": {"name": "r²SCAN, with Löwdin's projections of the states", "program": "our DFT code", "known_error": "In our tests on 61 crystals, our DFT code and VASP agreed within 0.05 eV on a centre and 1 point on a share nine times in ten, but another choice of orbitals often changes a share by 10 to 60% of itself, and typically moves a centre by 0.1 eV, or by 0.3 for an early metal's d and 0.7 for a metal's p."}, "notes": ["Our DFT code projects the states on free atoms' orbitals, made orthogonal by Löwdin's method, and our own script averages over energy, so counts and shares are approximate.", "A shell's centre is the mean energy of the middle 80% of its filled states, over all its element's atoms, and its marks are the means around their 10% and 90% points. Its count includes its share of the bonds, so a formally empty shell has one too.", "Energies are from the Fermi level, and states are counted down to −12 eV, or −17 for La 5d. A shell may have gaps between its marks, so its centre is a mean and needn't be a level. Weight in a distant band can pull a mark far out, and the centre too.", "Densities of states are of both spins, and are converged to about 5%, except beside narrow peaks and in dips. Those at the Fermi level are averaged over about 0.1 eV, so beside a steep edge they take in its tail.", "The rest of the states lies in shells that aren't named, such as most elements' outer s, or in no orbital, as between the atoms. Most metals' empty p shells aren't projected on, so their neighbours' counts and shares take in part of that weight.", "The d shell of La is wide enough to take in part of the neighbours' states, so its weight in the filled states and at the Fermi level can be too high.", "The f shell of La is empty in the free atom, so its count is mixed in from other states, and its weight in the filled states and at the Fermi level depends much on the projection.", "These states are calculated without spin–orbit coupling, which would split Ir 5d."], "values": {"filled_shells": {"La 5d": {"electrons_per_atom": 2.1, "centre_eV": -2.86, "lower_mark_eV": -4.7, "upper_mark_eV": -1.3}, "La 4f": {"electrons_per_atom": 0.2, "centre_eV": -2.05, "lower_mark_eV": -3.5, "upper_mark_eV": -1.0}, "Ir 5d": {"electrons_per_atom": 8.4, "centre_eV": -2.36, "lower_mark_eV": -3.7, "upper_mark_eV": -1.0}}, "states_at_the_fermi_level_per_eV_per_atom": 0.4, "mean_states_per_eV_per_atom_in_ranges_from_the_fermi_level": {"−1.5 to 0 eV": 0.82, "−0.3 to 0 eV": 0.4, "0 to 0.3 eV": 0.41, "0 to 1.5 eV": 0.6}, "shares_at_the_fermi_level_percent": {"Ir 5d": 49, "La 5d": 12, "La 4f": 1, "the rest": 38}, "states_at_the_fermi_level_per_eV_per_atom_of_its_element": {"La 5d": 0.23, "La 4f": 0.029, "Ir 5d": 0.49}}, "structure": {"cell": {"a": 4.203, "c": 11.716}, "sites": [["La", "2a", 0, 0, 0], ["Mg", "4d", 0, 0.5, 0.25], ["Ir", "4e", 0, 0, 0.3942]], "relaxed_in": "r²SCAN", "starting_structure": "a calculated one from the Alexandria database"}, "ground_state": {"method": "r²SCAN", "program": "our DFT code", "energy_above_hull_meV_per_atom": 49, "magnetic_order": "none"}, "notes_on_the_results": {"notes": ["Within 1.5 eV of the Fermi level the density of states, per eV and atom and averaged over about 0.1 eV, is highest (1.80) at −1.15 eV. It stays above half of that from −1.63 to −0.88 eV, which reaches beyond those 1.5 eV. Within 1.5 eV of the Fermi level it is lowest (0.15) at −0.60 eV.", "The remaining notes are on the crystal's structure and ground state.", "Spin–orbit coupling takes the ground state's density of states at the Fermi level from 0.40 to 0.49 per eV per atom."]}, "run_times": {"this_property": ["Our DFT code, r²SCAN single point with density of states (5 atoms, 9×9×9 k-mesh, 17×17×17 k-mesh for the density of states): 9 s on 16 vCPUs (AMD EPYC)."]}}